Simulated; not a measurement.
{"material": "YSe on 3C-SiC(001)", "family": "contacts to silicon carbide", "design": {"semiconductor": "3C-SiC", "face": "(001)", "contact": "YSe"}, "name": "YSe on 3C-SiC(001)", "semiconductor": "3C-SiC", "semiconductor_face": "(001)", "contact": "YSe", "contact_structure": "relaxed from COD 1538958", "contact_space_group": "Fm-3m", "spin": "none, so any magnetic order is left out", "terminating_element": null, "segregated_element": null, "method": "Periodic cells of alternating semiconductor and contact, each with two interfaces and its own orientation of the contact, which takes the strain. The learned potential PET-MAD chose each cell's endings and arrangement. Our DFT code then relaxed all but the semiconductor's middle in r²SCAN (PAW, 480 eV). A barrier joins r²SCAN's Fermi level to the bulk's HSE06 band edges through the electrostatic potential in that middle, with spin–orbit coupling in the valence edge. It and the interface energy are means of the cell's two interfaces. The interface energy is against the bulk semiconductor and the strained contact, whose strain energy is the learned potential's, at the chemical potentials given, which are in the middle of any range that is left free, and against the pure element for any added atoms. That with no reservoir has each cell at the potentials that favour it least, of those that the two crystals allow. A relaxation has settled once its forces are under 0.12 eV/Å and the next step promises under 0.03 eV, or once they are under 0.35 eV/Å and two steps have gained under 0.03 eV.", "check_against_measurements": {"summary": "This method failed its comparison with measurements on such contacts. Against 8 published barriers of cleanly laid or reacted contacts on bare 6H-SiC, it was 0.39 eV off (root mean square), and 0.18 eV too high on average. Seven more, on oxygen-covered 3C-SiC, were 0.71 eV too low. Over all 15, the difference between two contacts was 0.51 eV off, which is worse than the 0.41 eV of predicting none, and had the right sign in only 12 of 23 pairs that differ by 0.2 eV or more. Most compounds, and interface energies, are unchecked. The calculated gaps are 0.11 to 0.14 eV under the measured ones in Hara's thesis (Kyoto University). So these values are this method's, and aren't known to be a real contact's.", "properties": {}}, "notes": ["every interface is clean and at 0 K; the search lets the outer 3 to 4 Å of each crystal mix, which for a reactive metal can take up most or all of the contact, as that may be only 11 Å thick", "the search is short and can miss the lowest arrangement, and the barriers have no image lowering or band bending", "the k-mesh is shifted to leave out the zone's centre, so states at a band's very edge aren't sampled; a negative barrier means that the Fermi level lies in the band, and its size is rough", "VASP supplied the band edges' small steps from the k-mesh to the true extrema, and the spin–orbit shift"], "electron_barrier_eV": 0.86, "hole_barrier_eV": 1.36, "hse06_band_gap_eV": 2.22, "interface_energy_J_per_m2": 1.64, "interface_energy_with_no_reservoir_J_per_m2": 2.18, "values_are": "means over the cells", "cells_without_a_result": 0, "barrier_standard_error_eV": 0.19, "barrier_standard_error_is": "from the 0.27 eV by which such a contact's cells usually scatter", "chemical_potentials_against_the_elements_eV": {"Si": -0.36, "C": -0.36, "Y": -2.03, "Se": -2.03}, "cells": [{"contact_face": "(100)", "contact_strains_percent": [-4.4, -4.4], "area_angstrom2": 75.8, "formula": "C72Se25Si80Y25", "electron_barrier_eV": 0.71, "hole_barrier_eV": 1.51, "interface_energy_J_per_m2": 1.44, "k_mesh": [4, 4, 1], "largest_force_eV_per_angstrom": 0.092, "relaxation_settled": true, "thickest_mixed_layer_angstrom": 0.0, "contact_atoms": 50, "contact_atoms_over_3.6_angstrom_from_the_semiconductors": 39, "structure_from_the_learned_potential": {"lattice_angstrom": [[6.157, 6.157, 0.0], [-6.157, 6.157, 0.0], [-1.292, -2.251, 38.138]], "species": ["Y", "Se", "Y", "Se", "Se", "Se", "Se", "Y", "Y", "Y", "Se", "Se", "Se", "Se", "Se", "Y", "Y", "Y", "Y", "Y", "Si", "Si", "Si", "Si", "Si", "Si", "Si", "Si", "C", "C", "C", "C", "C", "C", "C", "C", "Si", "Si", "Si", "Si", "Si", "Si", "Si", "Si", "C", "C", "C", "C", "C", "C", "C", "C", "Si", "Si", "Si", "Si", "Si", "Si", "Si", "Si", "C", "C", "C", "C", "C", "C", "C", "C", "Si", "Si", "Si", "Si", "Si", "Si", "Si", "Si", "C", "C", "C", "C", "C", "C", "C", "C", "Si", "Si", "Si", "Si", "Si", "Si", "Si", "Si", "C", "C", "C", "C", "C", "C", "C", "C", "Si", "Si", "Si", "Si", "Si", "Si", "Si", "Si", "C", "C", "C", "C", "C", "C", "C", "C", "Si", "Si", "Si", "Si", "Si", "Si", "Si", "Si", "C", "C", "C", "C", "C", "C", "C", "C", "Si", "Si", "Si", "Si", "Si", "Si", "Si", "Si", "C", "C", "C", "C", "C", "C", "C", "C", "Si", "Si", "Si", "Si", "Si", "Si", "Si", "Si", "C", "C", "C", "C", "C", "C", "C", "C", "Si", "Si", "Si", "Si", "Si", "Si", "Si", "Si", "Y", "Y", "Y", "Y", "Y", "Se", "Se", "Se", "Se", "Se", "Y", "Y", "Y", "Y", "Se", "Y", "Se", "Se", "Se", "Se", "Y", "Y", "Y", "Y", "Y", "Se", "Se", "Se", "Se", "Se"], "cartesian_positions_angstrom": [[1.266, 3.708, -16.782], [0.04, 6.17, -16.668], [-1.191, 8.63, -16.766], [-1.197, 2.477, -16.665], [1.271, 9.866, -16.663], [-3.657, 7.405, -16.579], [3.733, 4.938, -16.629], [-2.423, 4.943, -16.75], [2.498, 7.399, -16.766], [-6.119, 6.172, -16.753], [1.264, 3.705, -13.89], [-1.189, 8.635, -13.873], [-2.433, 4.914, -13.862], [2.507, 7.432, -13.87], [-6.125, 6.168, -13.837], [3.642, 4.978, -13.002], [-3.586, 7.376, -13.008], [1.18, 9.807, -12.885], [-1.108, 2.54, -12.866], [0.01, 6.167, -12.204], [1.832, 4.656, -10.393], [-1.829, 7.666, -10.393], [-1.814, 4.542, -10.36], [1.811, 7.784, -10.362], [-4.451, 7.709, -10.345], [4.452, 4.615, -10.338], [4.318, 7.683, -10.313], [-4.326, 4.641, -10.31], [1.548, 6.186, -9.291], [-1.552, 6.138, -9.287], [1.556, 3.111, -9.284], [-1.552, 9.212, -9.281], [-4.614, 6.18, -9.239], [4.61, 6.147, -9.238], [-1.558, 3.059, -9.217], [1.56, 9.266, -9.217], [-0.001, 6.161, -8.216], [0.004, 3.088, -8.203], [-0.002, 9.234, -8.201], [-0.001, 0.005, -8.185], [-3.077, 9.239, -8.163], [3.075, 6.161, -8.154], [-3.076, 6.162, -8.153], [-3.078, 3.082, -8.119], [-0.002, 7.694, -7.104], [0.001, 4.628, -7.104], [0.007, 1.548, -7.096], [-0.008, 10.775, -7.096], [3.073, 4.618, -7.074], [-3.073, 7.703, -7.073], [-3.078, 4.63, -7.056], [3.077, 7.692, -7.056], [-1.531, 7.699, -5.993], [1.532, 4.619, -5.994], [4.619, 4.62, -5.992], [1.538, 1.542, -5.991], [1.53, 10.777, -5.99], [-1.531, 4.625, -5.99], [-1.53, 1.542, -5.99], [1.531, 7.693, -5.99], [-1.535, 3.083, -4.901], [-1.535, 6.162, -4.899], [-4.622, 6.159, -4.9], [1.536, 3.08, -4.901], [1.535, 6.156, -4.899], [1.534, 9.236, -4.901], [-1.537, 9.238, -4.901], [4.621, 6.159, -4.9], [0.0, 0.0, -3.81], [0.0, 3.079, -3.81], [-3.079, 3.079, -3.81], [-3.079, 6.157, -3.81], [3.079, 3.079, -3.81], [3.079, 6.157, -3.81], [0.0, 6.157, -3.81], [0.0, 9.236, -3.81], [0.0, 1.539, -2.721], [0.0, 4.618, -2.721], [-3.079, 4.618, -2.721], [-3.079, 7.696, -2.721], [3.079, 4.618, -2.721], [3.079, 7.696, -2.721], [0.0, 7.696, -2.721], [0.0, 10.775, -2.721], [1.539, 10.775, -1.633], [1.539, 1.539, -1.633], [4.618, 7.696, -1.633], [-1.539, 4.618, -1.633], [-1.539, 7.696, -1.633], [4.618, 4.618, -1.633], [1.539, 4.618, -1.633], [1.539, 7.696, -1.633], [-4.618, 6.157, -0.544], [1.539, 3.079, -0.544], [-1.539, 3.079, -0.544], [-1.539, 6.157, -0.544], [-1.539, 9.236, -0.544], [4.618, 6.157, -0.544], [1.539, 6.157, -0.544], [1.539, 9.236, -0.544], [-3.079, 3.079, 0.544], [-3.079, 6.157, 0.544], [0.0, 0.0, 0.544], [0.0, 3.079, 0.544], [0.0, 6.157, 0.544], [0.0, 9.236, 0.544], [3.079, 3.079, 0.544], [3.079, 6.157, 0.544], [-3.079, 4.618, 1.633], [-3.079, 7.696, 1.633], [0.0, 1.539, 1.633], [0.0, 4.618, 1.633], [0.0, 7.696, 1.633], [0.0, 10.775, 1.633], [3.079, 4.618, 1.633], [3.079, 7.696, 1.633], [4.618, 7.696, 2.721], [-1.539, 4.618, 2.721], [-4.618, 4.618, 2.721], [1.539, 1.539, 2.721], [1.539, 4.618, 2.721], [1.539, 7.696, 2.721], [-1.539, 7.696, 2.721], [4.618, 4.618, 2.721], [-1.539, 3.079, 3.81], [-1.539, 6.157, 3.81], [-4.618, 6.157, 3.81], [1.539, 3.079, 3.81], [1.539, 6.157, 3.81], [1.539, 9.236, 3.81], [-1.539, 9.236, 3.81], [4.618, 6.157, 3.81], [-0.002, -0.008, 4.9], [-0.002, 3.085, 4.9], [-3.078, 3.083, 4.901], [-3.074, 6.147, 4.9], [3.08, 3.082, 4.899], [3.081, 6.152, 4.901], [-0.002, 6.15, 4.901], [-0.001, 9.236, 4.9], [-0.005, 1.54, 5.968], [-3.066, 7.69, 5.972], [3.077, 7.701, 5.978], [-0.004, 7.69, 5.98], [3.079, 4.617, 6.003], [0.002, 10.768, 6.004], [-0.005, 4.62, 6.012], [-3.072, 4.613, 6.013], [-4.615, 7.679, 7.034], [1.537, 7.682, 7.059], [-1.54, 1.55, 7.061], [-1.538, 7.703, 7.073], [1.539, 4.61, 7.105], [4.619, 4.62, 7.104], [1.542, 10.758, 7.109], [-1.538, 4.624, 7.124], [1.569, 3.044, 8.112], [4.598, 6.178, 8.13], [-4.636, 6.153, 8.153], [1.522, 6.156, 8.178], [1.548, 9.2, 8.171], [-1.517, 9.236, 8.189], [-1.561, 6.177, 8.2], [-1.516, 3.085, 8.21], [-3.083, 9.002, 9.23], [3.077, 6.386, 9.236], [-0.05, 0.272, 9.238], [0.101, 2.737, 9.246], [-0.012, 6.416, 9.28], [3.073, 8.948, 9.273], [-3.136, 6.406, 9.29], [0.033, 9.027, 9.296], [-1.4, 4.364, 11.03], [-4.935, 5.017, 11.414], [2.311, 2.688, 11.925], [-0.028, 7.665, 11.936], [3.708, 6.467, 11.979], [-1.302, 10.107, 12.749], [1.178, 5.171, 12.741], [2.435, 8.903, 12.798], [-2.504, 6.422, 12.807], [0.019, 1.341, 12.799], [1.192, 5.15, 15.645], [-0.028, 1.45, 15.651], [-1.261, 10.085, 15.67], [2.43, 8.854, 15.684], [-0.032, 7.622, 15.537], [-2.488, 6.376, 15.685], [3.656, 6.387, 15.542], [2.435, 2.689, 15.568], [-1.263, 3.914, 15.577], [-4.954, 5.151, 15.65], [3.668, 6.379, 18.512], [2.437, 2.688, 18.538], [-4.952, 5.148, 18.596], [-0.027, 7.613, 18.509], [-1.258, 3.918, 18.527], [-2.49, 6.382, 18.532], [2.436, 8.843, 18.538], [1.205, 5.151, 18.511], [-0.026, 1.454, 18.514], [-1.259, 10.076, 18.53]]}, "structure_relaxed_in_r2scan": {"lattice_angstrom": [[6.157, 6.157, 0.0], [-6.157, 6.157, 0.0], [-1.322, -2.12, 38.24]], "species": ["Y", "Se", "Y", "Se", "Se", "Se", "Se", "Y", "Y", "Y", "Se", "Se", "Se", "Se", "Se", "Y", "Y", "Y", "Y", "Y", "Si", "Si", "Si", "Si", "Si", "Si", "Si", "Si", "C", "C", "C", "C", "C", "C", "C", "C", "Si", "Si", "Si", "Si", "Si", "Si", "Si", "Si", "C", "C", "C", "C", "C", "C", "C", "C", "Si", "Si", "Si", "Si", "Si", "Si", "Si", "Si", "C", "C", "C", "C", "C", "C", "C", "C", "Si", "Si", "Si", "Si", "Si", "Si", "Si", "Si", "C", "C", "C", "C", "C", "C", "C", "C", "Si", "Si", "Si", "Si", "Si", "Si", "Si", "Si", "C", "C", "C", "C", "C", "C", "C", "C", "Si", "Si", "Si", "Si", "Si", "Si", "Si", "Si", "C", "C", "C", "C", "C", "C", "C", "C", "Si", "Si", "Si", "Si", "Si", "Si", "Si", "Si", "C", "C", "C", "C", "C", "C", "C", "C", "Si", "Si", "Si", "Si", "Si", "Si", "Si", "Si", "C", "C", "C", "C", "C", "C", "C", "C", "Si", "Si", "Si", "Si", "Si", "Si", "Si", "Si", "C", "C", "C", "C", "C", "C", "C", "C", "Si", "Si", "Si", "Si", "Si", "Si", "Si", "Si", "Y", "Y", "Y", "Y", "Y", "Se", "Se", "Se", "Se", "Se", "Y", "Y", "Y", "Y", "Se", "Y", "Se", "Se", "Se", "Se", "Y", "Y", "Y", "Y", "Y", "Se", "Se", "Se", "Se", "Se"], "cartesian_positions_angstrom": [[1.254, 3.703, -16.774], [0.028, 6.166, -16.681], [-1.201, 8.63, -16.767], [-1.207, 2.471, -16.673], [1.261, 9.862, -16.664], [-3.667, 7.4, -16.662], [3.72, 4.934, -16.671], [-2.433, 4.939, -16.767], [2.487, 7.395, -16.775], [-6.13, 6.167, -16.735], [1.263, 3.676, -13.882], [-1.21, 8.659, -13.875], [-2.432, 4.922, -13.888], [2.49, 7.409, -13.89], [-6.131, 6.163, -13.815], [3.627, 4.98, -12.956], [-3.577, 7.353, -12.952], [1.197, 9.804, -12.893], [-1.132, 2.523, -12.875], [0.021, 6.168, -12.52], [1.688, 4.703, -10.407], [-1.702, 7.61, -10.41], [-1.643, 4.555, -10.36], [1.671, 7.758, -10.356], [-4.586, 7.731, -10.358], [4.604, 4.584, -10.353], [4.444, 7.666, -10.314], [-4.48, 4.644, -10.31], [1.554, 6.191, -9.245], [-1.557, 6.119, -9.25], [1.544, 3.133, -9.3], [-1.542, 9.178, -9.301], [-4.621, 6.19, -9.243], [4.618, 6.124, -9.241], [-1.553, 3.054, -9.214], [1.553, 9.26, -9.21], [-0.002, 6.157, -8.178], [0.006, 3.088, -8.182], [-0.007, 9.223, -8.18], [-0.001, 0.001, -8.161], [-3.078, 9.235, -8.186], [3.083, 6.153, -8.142], [-3.084, 6.159, -8.144], [-3.077, 3.08, -8.122], [0.0, 7.694, -7.082], [0.0, 4.619, -7.084], [0.008, 1.546, -7.082], [-0.009, 10.768, -7.083], [3.077, 4.606, -7.077], [-3.078, 7.706, -7.079], [-3.082, 4.624, -7.054], [3.082, 7.69, -7.056], [-1.536, 7.702, -5.991], [1.536, 4.611, -5.99], [4.617, 4.616, -5.988], [1.54, 1.54, -5.989], [1.53, 10.773, -5.984], [-1.536, 4.625, -5.982], [-1.531, 1.541, -5.984], [1.536, 7.689, -5.982], [-1.537, 3.081, -4.898], [-1.538, 6.165, -4.898], [-4.62, 6.157, -4.899], [1.539, 3.076, -4.898], [1.538, 6.149, -4.898], [1.536, 9.233, -4.898], [-1.539, 9.236, -4.898], [4.62, 6.157, -4.899], [0.0, 0.0, -3.81], [0.0, 3.079, -3.81], [-3.079, 3.079, -3.81], [-3.079, 6.157, -3.81], [3.079, 3.079, -3.81], [3.079, 6.157, -3.81], [0.0, 6.157, -3.81], [0.0, 9.236, -3.81], [0.0, 1.539, -2.721], [0.0, 4.618, -2.721], [-3.079, 4.618, -2.721], [-3.079, 7.696, -2.721], [3.079, 4.618, -2.721], [3.079, 7.696, -2.721], [0.0, 7.696, -2.721], [0.0, 10.775, -2.721], [1.539, 10.775, -1.633], [1.539, 1.539, -1.633], [4.618, 7.696, -1.633], [-1.539, 4.618, -1.633], [-1.539, 7.696, -1.633], [4.618, 4.618, -1.633], [1.539, 4.618, -1.633], [1.539, 7.696, -1.633], [-4.618, 6.157, -0.544], [1.539, 3.079, -0.544], [-1.539, 3.079, -0.544], [-1.539, 6.157, -0.544], [-1.539, 9.236, -0.544], [4.618, 6.157, -0.544], [1.539, 6.157, -0.544], [1.539, 9.236, -0.544], [-3.079, 3.079, 0.544], [-3.079, 6.157, 0.544], [0.0, 0.0, 0.544], [0.0, 3.079, 0.544], [0.0, 6.157, 0.544], [0.0, 9.236, 0.544], [3.079, 3.079, 0.544], [3.079, 6.157, 0.544], [-3.079, 4.618, 1.633], [-3.079, 7.696, 1.633], [0.0, 1.539, 1.633], [0.0, 4.618, 1.633], [0.0, 7.696, 1.633], [0.0, 10.775, 1.633], [3.079, 4.618, 1.633], [3.079, 7.696, 1.633], [4.618, 7.696, 2.721], [-1.539, 4.618, 2.721], [-4.618, 4.618, 2.721], [1.539, 1.539, 2.721], [1.539, 4.618, 2.721], [1.539, 7.696, 2.721], [-1.539, 7.696, 2.721], [4.618, 4.618, 2.721], [-1.539, 3.079, 3.81], [-1.539, 6.157, 3.81], [-4.618, 6.157, 3.81], [1.539, 3.079, 3.81], [1.539, 6.157, 3.81], [1.539, 9.236, 3.81], [-1.539, 9.236, 3.81], [4.618, 6.157, 3.81], [0.002, -0.004, 4.898], [-0.003, 3.082, 4.898], [-3.082, 3.079, 4.899], [-3.075, 6.155, 4.898], [3.079, 3.086, 4.897], [3.078, 6.153, 4.898], [-0.001, 6.158, 4.9], [0.001, 9.235, 4.9], [-0.001, 1.538, 5.977], [-3.066, 7.7, 5.969], [3.067, 7.694, 5.976], [0.0, 7.696, 5.995], [3.078, 4.62, 6.0], [0.01, 10.767, 5.991], [-0.01, 4.625, 5.991], [-3.078, 4.616, 5.998], [-4.603, 7.686, 7.041], [1.541, 7.682, 7.081], [-1.551, 1.546, 7.048], [-1.544, 7.711, 7.076], [1.521, 4.614, 7.081], [4.634, 4.624, 7.079], [1.544, 10.763, 7.094], [-1.542, 4.628, 7.096], [1.576, 3.059, 8.115], [4.586, 6.174, 8.124], [-4.639, 6.156, 8.14], [1.486, 6.145, 8.192], [1.58, 9.208, 8.192], [-1.49, 9.25, 8.184], [-1.588, 6.186, 8.189], [-1.516, 3.079, 8.152], [-3.056, 9.279, 9.223], [3.056, 6.108, 9.229], [-0.055, 0.254, 9.238], [0.072, 2.82, 9.241], [-0.066, 6.312, 9.316], [3.137, 9.161, 9.293], [-3.149, 6.202, 9.296], [0.056, 9.111, 9.314], [-1.339, 4.187, 11.416], [-4.967, 5.174, 11.541], [2.312, 2.793, 11.882], [-0.073, 7.745, 11.857], [3.687, 6.567, 11.919], [-1.327, 10.208, 12.76], [1.189, 5.287, 12.766], [2.382, 8.989, 12.818], [-2.523, 6.512, 12.825], [-0.065, 1.579, 12.788], [1.166, 5.277, 15.665], [-0.064, 1.585, 15.67], [-1.295, 10.207, 15.677], [2.396, 8.98, 15.692], [-0.064, 7.743, 15.614], [-2.522, 6.504, 15.694], [3.628, 6.513, 15.593], [2.402, 2.814, 15.6], [-1.294, 4.045, 15.624], [-4.991, 5.281, 15.627], [3.631, 6.508, 18.586], [2.399, 2.816, 18.588], [-4.99, 5.277, 18.597], [-0.064, 7.741, 18.593], [-1.294, 4.047, 18.59], [-2.527, 6.51, 18.586], [2.399, 8.971, 18.583], [1.169, 5.279, 18.568], [-0.063, 1.583, 18.572], [-1.296, 10.203, 18.59]]}}, {"contact_face": "(311)", "contact_strains_percent": [6.9, -3.3], "area_angstrom2": 56.9, "formula": "C54Se16Si58Y14", "electron_barrier_eV": 1.02, "hole_barrier_eV": 1.2, "interface_energy_J_per_m2": 1.85, "k_mesh": [4, 4, 1], "largest_force_eV_per_angstrom": 0.05, "relaxation_settled": true, "thickest_mixed_layer_angstrom": 0.0, "contact_atoms": 30, "contact_atoms_over_3.6_angstrom_from_the_semiconductors": 22, "structure_from_the_learned_potential": {"lattice_angstrom": [[3.079, 6.157, 0.0], [-6.157, 6.157, 0.0], [-1.826, 4.297, 35.265]], "species": ["Y", "Y", "Se", "Se", "Y", "Se", "Se", "Y", "Si", "Si", "Si", "Si", "Si", "C", "C", "C", "C", "C", "C", "Si", "Si", "Si", "Si", "Si", "Si", "C", "C", "C", "C", "C", "C", "Si", "Si", "Si", "Si", "Si", "Si", "C", "C", "C", "C", "C", "C", "Si", "Si", "Si", "Si", "Si", "Si", "C", "C", "C", "C", "C", "C", "Si", "Si", "Si", "Si", "Si", "Si", "C", "C", "C", "C", "C", "C", "Si", "Si", "Si", "Si", "Si", "Si", "C", "C", "C", "C", "C", "C", "Si", "Si", "Si", "Si", "Si", "Si", "C", "C", "C", "C", "C", "C", "Si", "Si", "Si", "Si", "Si", "Si", "C", "C", "C", "C", "C", "C", "Si", "Si", "Si", "Si", "Si", "Si", "C", "C", "C", "C", "C", "C", "Si", "Si", "Si", "Si", "Si", "Y", "Se", "Se", "Y", "Se", "Se", "Y", "Y", "Se", "Se", "Y", "Y", "Se", "Se", "Y", "Y", "Se", "Se", "Y", "Y", "Se", "Se"], "cartesian_positions_angstrom": [[2.084, 6.775, -14.832], [-1.06, 9.834, -14.643], [-0.646, 7.05, -13.992], [-3.786, 10.177, -13.932], [-0.229, 4.435, -12.918], [-0.547, 1.654, -12.202], [-3.41, 4.813, -12.054], [-4.128, 7.697, -10.967], [-1.278, 7.705, -10.405], [1.729, 4.607, -10.366], [-1.33, 4.636, -10.327], [1.134, 7.716, -10.264], [-1.91, 10.759, -10.223], [1.535, 6.184, -9.281], [-4.623, 6.123, -9.273], [-1.56, 3.105, -9.275], [-4.599, 9.266, -9.259], [-1.54, 6.145, -9.256], [-1.544, 9.221, -9.238], [0.041, 3.071, -8.206], [-6.138, 6.188, -8.196], [-3.104, 6.15, -8.19], [-3.11, 9.224, -8.156], [-3.095, 3.114, -8.152], [0.001, 6.142, -8.148], [0.002, 1.552, -7.095], [-0.0, 7.703, -7.091], [-3.08, 10.788, -7.085], [-3.084, 7.685, -7.081], [-0.002, 4.605, -7.08], [-3.076, 4.633, -7.068], [-1.535, 1.544, -5.996], [1.544, 4.618, -5.991], [-1.543, 7.695, -5.991], [-4.62, 7.697, -5.989], [-1.545, 10.783, -5.987], [-1.536, 4.618, -5.984], [-1.54, 3.078, -4.9], [-1.538, 6.159, -4.899], [-1.54, 9.237, -4.904], [-4.62, 6.161, -4.896], [1.539, 3.079, -4.899], [1.539, 6.161, -4.904], [3.079, 6.157, -3.81], [0.0, 3.079, -3.81], [0.0, 6.157, -3.81], [0.0, 9.236, -3.81], [-3.079, 6.157, -3.81], [-3.079, 9.236, -3.81], [0.0, 1.539, -2.721], [0.0, 4.618, -2.721], [0.0, 7.696, -2.721], [-3.079, 4.618, -2.721], [-3.079, 7.696, -2.721], [-3.079, 10.775, -2.721], [-1.539, 10.775, -1.633], [-4.618, 7.696, -1.633], [1.539, 4.618, -1.633], [1.539, 7.696, -1.633], [-1.539, 4.618, -1.633], [-1.539, 7.696, -1.633], [-4.618, 6.157, -0.544], [1.539, 3.079, -0.544], [1.539, 6.157, -0.544], [-1.539, 3.079, -0.544], [-1.539, 6.157, -0.544], [-1.539, 9.236, -0.544], [0.0, 9.236, 0.544], [-3.079, 6.157, 0.544], [-3.079, 9.236, 0.544], [3.079, 6.157, 0.544], [0.0, 3.079, 0.544], [0.0, 6.157, 0.544], [-3.079, 4.618, 1.633], [-3.079, 7.696, 1.633], [-3.079, 10.775, 1.633], [0.0, 1.539, 1.633], [0.0, 4.618, 1.633], [0.0, 7.696, 1.633], [1.539, 7.696, 2.721], [-1.539, 4.618, 2.721], [-1.539, 7.696, 2.721], [-1.539, 10.775, 2.721], [-4.618, 7.696, 2.721], [1.539, 4.618, 2.721], [-1.539, 3.079, 3.81], [-1.539, 6.157, 3.81], [-1.539, 9.236, 3.81], [-4.618, 6.157, 3.81], [1.539, 3.079, 3.81], [1.539, 6.157, 3.81], [3.082, 6.156, 4.894], [-0.002, 3.084, 4.9], [0.002, 6.157, 4.9], [0.0, 9.232, 4.898], [-3.082, 6.149, 4.901], [-3.076, 9.232, 4.899], [-0.008, 1.538, 5.984], [-3.06, 10.778, 5.988], [0.012, 7.694, 5.99], [-3.082, 7.687, 5.991], [-3.09, 4.61, 5.996], [-0.007, 4.625, 6.0], [1.559, 4.626, 7.054], [-4.64, 7.709, 7.066], [-1.522, 7.712, 7.072], [-1.53, 1.562, 7.098], [-1.574, 4.594, 7.101], [-1.524, 10.73, 7.116], [-4.601, 9.242, 8.171], [-1.556, 9.207, 8.164], [1.549, 6.161, 8.172], [-1.555, 6.148, 8.163], [-1.508, 3.078, 8.176], [-4.635, 6.176, 8.191], [0.007, 3.443, 9.13], [-3.079, 6.561, 9.164], [-3.094, 12.118, 9.247], [-3.052, 9.035, 9.278], [-0.016, 5.878, 9.319], [0.0, 8.736, 9.872], [-0.184, 1.834, 10.932], [-3.173, 5.152, 11.105], [-2.864, 10.943, 11.817], [0.664, 5.218, 12.859], [-2.508, 8.355, 12.866], [-2.061, 5.638, 13.666], [0.853, 2.487, 13.63], [-4.934, 5.864, 14.447], [-1.899, 2.817, 14.465], [1.535, 6.195, 15.396], [-1.56, 9.264, 15.387], [1.797, 3.384, 16.206], [-1.237, 6.488, 16.224], [-0.973, 3.726, 17.081], [-4.007, 6.766, 17.079], [2.448, 7.113, 17.992], [-0.655, 10.154, 17.931], [-0.36, 7.375, 18.786], [-3.443, 10.475, 18.764], [-0.028, 4.602, 19.703], [-3.155, 7.738, 19.723]]}, "structure_relaxed_in_r2scan": {"lattice_angstrom": [[3.079, 6.157, 0.0], [-6.157, 6.157, 0.0], [-1.824, 4.337, 35.469]], "species": ["Y", "Y", "Se", "Se", "Y", "Se", "Se", "Y", "Si", "Si", "Si", "Si", "Si", "C", "C", "C", "C", "C", "C", "Si", "Si", "Si", "Si", "Si", "Si", "C", "C", "C", "C", "C", "C", "Si", "Si", "Si", "Si", "Si", "Si", "C", "C", "C", "C", "C", "C", "Si", "Si", "Si", "Si", "Si", "Si", "C", "C", "C", "C", "C", "C", "Si", "Si", "Si", "Si", "Si", "Si", "C", "C", "C", "C", "C", "C", "Si", "Si", "Si", "Si", "Si", "Si", "C", "C", "C", "C", "C", "C", "Si", "Si", "Si", "Si", "Si", "Si", "C", "C", "C", "C", "C", "C", "Si", "Si", "Si", "Si", "Si", "Si", "C", "C", "C", "C", "C", "C", "Si", "Si", "Si", "Si", "Si", "Si", "C", "C", "C", "C", "C", "C", "Si", "Si", "Si", "Si", "Si", "Y", "Se", "Se", "Y", "Se", "Se", "Y", "Y", "Se", "Se", "Y", "Y", "Se", "Se", "Y", "Y", "Se", "Se", "Y", "Y", "Se", "Se"], "cartesian_positions_angstrom": [[1.99, 6.808, -14.868], [-1.172, 9.873, -14.581], [-0.726, 7.061, -14.087], [-3.923, 10.174, -14.051], [-0.346, 4.494, -12.823], [-0.585, 1.665, -12.224], [-3.495, 4.832, -12.154], [-4.175, 7.694, -10.952], [-1.298, 7.701, -10.414], [1.681, 4.616, -10.386], [-1.347, 4.626, -10.273], [1.136, 7.708, -10.239], [-1.922, 10.752, -10.222], [1.535, 6.179, -9.272], [-4.636, 6.114, -9.268], [-1.569, 3.092, -9.258], [-4.608, 9.267, -9.259], [-1.54, 6.147, -9.25], [-1.537, 9.22, -9.244], [0.041, 3.064, -8.198], [-6.149, 6.19, -8.186], [-3.109, 6.143, -8.188], [-3.114, 9.217, -8.163], [-3.105, 3.114, -8.14], [-0.002, 6.136, -8.143], [0.0, 1.548, -7.082], [-0.005, 7.7, -7.086], [-3.082, 10.784, -7.085], [-3.086, 7.679, -7.082], [0.002, 4.601, -7.075], [-3.077, 4.631, -7.06], [-1.54, 1.543, -5.991], [1.544, 4.615, -5.989], [-1.547, 7.691, -5.99], [-4.619, 7.694, -5.987], [-1.551, 10.78, -5.988], [-1.535, 4.619, -5.985], [-1.54, 3.08, -4.899], [-1.537, 6.157, -4.897], [-1.541, 9.234, -4.903], [-4.62, 6.157, -4.896], [1.541, 3.076, -4.898], [1.539, 6.159, -4.903], [3.079, 6.157, -3.81], [0.0, 3.079, -3.81], [0.0, 6.157, -3.81], [0.0, 9.236, -3.81], [-3.079, 6.157, -3.81], [-3.079, 9.236, -3.81], [0.0, 1.539, -2.721], [0.0, 4.618, -2.721], [0.0, 7.696, -2.721], [-3.079, 4.618, -2.721], [-3.079, 7.696, -2.721], [-3.079, 10.775, -2.721], [-1.539, 10.775, -1.633], [-4.618, 7.696, -1.633], [1.539, 4.618, -1.633], [1.539, 7.696, -1.633], [-1.539, 4.618, -1.633], [-1.539, 7.696, -1.633], [-4.618, 6.157, -0.544], [1.539, 3.079, -0.544], [1.539, 6.157, -0.544], [-1.539, 3.079, -0.544], [-1.539, 6.157, -0.544], [-1.539, 9.236, -0.544], [0.0, 9.236, 0.544], [-3.079, 6.157, 0.544], [-3.079, 9.236, 0.544], [3.079, 6.157, 0.544], [0.0, 3.079, 0.544], [0.0, 6.157, 0.544], [-3.079, 4.618, 1.633], [-3.079, 7.696, 1.633], [-3.079, 10.775, 1.633], [0.0, 1.539, 1.633], [0.0, 4.618, 1.633], [0.0, 7.696, 1.633], [1.539, 7.696, 2.721], [-1.539, 4.618, 2.721], [-1.539, 7.696, 2.721], [-1.539, 10.775, 2.721], [-4.618, 7.696, 2.721], [1.539, 4.618, 2.721], [-1.539, 3.079, 3.81], [-1.539, 6.157, 3.81], [-1.539, 9.236, 3.81], [-4.618, 6.157, 3.81], [1.539, 3.079, 3.81], [1.539, 6.157, 3.81], [3.081, 6.155, 4.894], [-0.004, 3.088, 4.898], [0.002, 6.162, 4.902], [-0.002, 9.236, 4.9], [-3.082, 6.158, 4.902], [-3.073, 9.236, 4.9], [-0.01, 1.54, 5.976], [-3.057, 10.778, 5.988], [0.013, 7.7, 5.991], [-3.078, 7.694, 5.994], [-3.088, 4.615, 5.988], [-0.012, 4.629, 5.997], [1.558, 4.628, 7.046], [-4.643, 7.722, 7.053], [-1.517, 7.724, 7.084], [-1.53, 1.567, 7.096], [-1.58, 4.611, 7.098], [-1.518, 10.734, 7.115], [-4.606, 9.243, 8.164], [-1.555, 9.222, 8.174], [1.546, 6.16, 8.16], [-1.556, 6.15, 8.178], [-1.502, 3.09, 8.172], [-4.628, 6.192, 8.176], [0.013, 3.452, 9.118], [-3.081, 6.571, 9.163], [-3.089, 12.126, 9.188], [-3.066, 9.096, 9.292], [-0.006, 5.904, 9.337], [0.014, 8.771, 9.857], [-0.181, 1.976, 11.072], [-3.243, 5.176, 11.13], [-2.984, 11.067, 11.719], [0.636, 5.324, 13.007], [-2.537, 8.491, 12.977], [-2.104, 5.745, 13.65], [0.806, 2.542, 13.642], [-4.974, 5.947, 14.539], [-1.912, 2.904, 14.581], [1.489, 6.26, 15.52], [-1.576, 9.329, 15.492], [1.742, 3.453, 16.312], [-1.314, 6.55, 16.279], [-1.064, 3.817, 17.189], [-4.056, 6.826, 17.214], [2.372, 7.184, 18.124], [-0.743, 10.24, 18.06], [-0.488, 7.478, 18.878], [-3.527, 10.526, 18.913], [-0.128, 4.648, 19.797], [-3.259, 7.809, 19.882]]}}], "notes_on_the_results": {"notes": ["the search could add or remove atoms at the chemical potentials given, as if from a reservoir, and the interface energy includes what that gained; had the two crystals been their only source, with pure elements left over, the same cells would give 2.18 J/m², or less if those elements reacted in turn"]}, "run_times": ["structure search with the learned potential PET-MAD, 3 runs (96 to 202 atoms): 488 to 689 s each on 16 vCPUs (AMD EPYC, Intel Xeon).", "r²SCAN relaxation in our DFT code, 2 runs (142 to 202 atoms): 264 to 768 s each on 16 vCPUs (Intel Xeon).", "r²SCAN single point in our DFT code (202 atoms): 549 s on 16 vCPUs (AMD EPYC).", "r²SCAN single point in our DFT code (142 atoms): 97 s on 16 vCPUs (AMD EPYC)."]}